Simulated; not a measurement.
{"formula": "NbNi14Zn", "space_group": "P4/mmm", "property": "magnetic ground state among collinear orders", "method": {"name": "r²SCAN", "program": "dft", "known_error": "On metals of V to Ni other than oxides and halides in our tests, it told rightly whether a magnet has a net moment or is an antiferromagnet in 82 of 96, made strong magnets' net moments 14% too large on average, and gave moments to 13 of 22 that have no magnetic order. Its competing phases and elements may have used any of our builds. Put on one zero, their energies agreed within 0.13 meV per atom in nine of ten, but about one magnetic run in fifty ended in another state."}, "notes": ["The moments are spins alone, and a site's is that within a sphere whose radius is about 0.4 of its atom's shortest bond.", "A label such as Ni1 counts that element's sites, in the structure's order.", "Moments that are too large can reverse the polarisation's sign, as they do in iron.", "In our tests r²SCAN made most magnetic metals' net moments too large, a few by over half. A weak moment can be several times too large, and even a large one may not be real."], "caution": "Some of these results are doubtful; see the notes after them.", "structure": {"cell": {"a": 5.004, "c": 7.061}, "sites": [["Nb", "1a", 0, 0, 0], ["Ni", "1b", 0, 0, 0.5], ["Ni", "1d", 0.5, 0.5, 0.5], ["Ni", "2e", 0, 0.5, 0.5], ["Ni", "2f", 0, 0.5, 0], ["Ni", "8r", 0.2515, 0.2515, 0.2583], ["Zn", "1c", 0.5, 0.5, 0]], "relaxed_in": "r²SCAN", "starting_structure": "a calculated one from the Alexandria database"}, "values": {"magnetic_order": "ferromagnetic", "kind_of_order_is_decided_in_this_method": true, "net_moment_μB_per_formula_unit": 6.99, "magnetisation_T": 0.46, "site_moments_μB": {"Nb": -0.14, "Ni1": 1.01, "Ni2": 0.79, "Ni3": 0.75, "Ni4": 0.21, "Ni5": 0.53}, "spin_polarisation_at_fermi_level_percent": -71, "list_of_orders": [{"order": "parallel spins", "energy_meV_per_magnetic_atom": 0}, {"order": "spins opposed in all of the Ni5–Ni5 pairs at 3.65 Å", "energy_meV_per_magnetic_atom": 3.9}, {"order": "no moments", "energy_meV_per_magnetic_atom": 61}]}, "ground_state": {"method": "r²SCAN", "program": "dft", "energy_above_hull_meV_per_atom": 53}, "notes_on_the_results": {"notes": ["By their coarse meshes of k-points, the list's energies can be several meV off.", "The polarisation is averaged over about 0.1 eV, and is negative since it favours the minority spin.", "This is the lowest state found from 11 collinear starts. The list's distances and energies, per magnetic atom, are from rougher runs with fewer k-points, on the structure relaxed from parallel spins. With the two compared states relaxed and with the full k-points, the best other state lies 4.2 meV per magnetic atom higher. The atoms that count as magnetic here are 6/7 of the Ni."]}}